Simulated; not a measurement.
{"material": "amorphous Si₆₄La₃₆ oxide", "family": "silicate glasses and oxynitrides", "design": {"base": "Si", "second": "La", "second_percent": 36, "third": null, "third_percent": 0, "fourth": null, "fourth_percent": 0, "nitrogen": 0}, "nominal_atomic_percent": {"La": 12.77, "O": 64.54, "Si": 22.7}, "method": "One cell of this glass, which learned potentials quenched from the melt and DFT then relaxed. One cell's values scatter about the glass's. Springs kept the hot anions from pairing. So fast a quench leaves more disorder than a real glass has, and the composition may really crystallise or unmix. VASP then calculated the cells in r²SCAN+rVV10 at one k-point, without spin. A cell counts as relaxed if no force is over 0.15 eV/Å. A learned potential proposes how the ions follow a strain or a field, and directions in which it slides are pinned. That can leave one cell's modulus a fifth too high. The moduli are Voigt's averages, an upper bound. Neighbours are counted within 1.32 times the cation's usual distance to its three nearest anions, and their means are over the cations. The mean bond length averages each kind of bond's median. The formation energy is from the elements' crystals and molecules, whose runs had their own cutoff and k-meshes, with no correction. The electrons' responses are plain r²SCAN's. The spectrum is of independent electrons on a finer mesh, with the empty bands raised by HSE06's shift. Tauc's line is fitted where α is 30,000 to 200,000 per cm, and no gap is given where it ends well below the cells' lowest transitions. The index is at 633 nm, from ε∞ in a finite field, with that spectrum's dispersion.", "check_against_measurements": {"summary": "Against measurements on dense films and bulk glasses of oxides and oxynitrides, this method's mean error, and its root-mean-square error in a change, were: density 1% low and 5% (45 cases); Young's modulus 18% low and 21% (29 cases); index 1% high and 3% (34 cases); dielectric constant κ 3% low and 37% (76 cases); Tauc gap 13% low and 23% (31 cases, and 1 with no value). Over amorphous materials of all sorts, they were 1% high and 2% for 50 bond lengths, and 1% high and 13% for 53 coordination numbers. No formation energy or thermal conductivity was compared.", "properties": {"density": {"bar": "met", "least_change_taken_as_resolved": "12%"}, "Young's modulus": {"bar": "missed, with an error in a change of 21% (23% among films), against a bar of 11% and 64% for predicting no change", "least_change_taken_as_resolved": "26%"}, "refractive index": {"bar": "missed, with an error in a change of 4.1% among films, against a bar of 3.5% and 19% for predicting no change", "least_change_taken_as_resolved": "7%"}, "dielectric constant κ": {"bar": "missed, with an error in a change of 37% (45% among films), against a bar of 15% and 90% for predicting no change", "least_change_taken_as_resolved": "57%"}, "Tauc gap": {"bar": "missed, with an error in a change of 23%, against a bar of 9% and 39% for predicting no change", "least_change_taken_as_resolved": "26%"}, "mean bond length": {"bar": "missed, with an error in a change of 2.7% among films, against a bar of 2% and 22% for predicting no change", "least_change_taken_as_resolved": "4%"}, "mean coordination number": {"bar": "missed, with an error in a change of 13% (15% among films), against a bar of 10% and 69% for predicting no change", "least_change_taken_as_resolved": "17%"}}}, "known_limit": "In the comparison with measurements, five of nine films with much La or Zr had a calculated κ of 1.6 to 1.8 times the measured one, though two of LaLuO₃ had a third too little. So a rise in κ that comes from adding either may not be real.", "atoms_in_the_cell": {"La": 14, "O": 67, "Si": 23}, "density_g_per_cm3": 4.164, "youngs_modulus_gpa": 68.857, "mean_coordination": 5.351, "mean_bond_length_angstrom": 2.102, "formation_energy_ev_per_atom": -3.299, "bulk_modulus_gpa": 56.358, "shear_modulus_gpa": 26.557, "failures": [], "structure_from_the_learned_potential": {"cubic_cell_side_angstrom": 11.349, "positions_angstrom": {"La": [[1.297, 11.187, 4.25], [1.458, 9.731, 10.13], [0.849, 6.051, 2.508], [6.984, 11.235, 6.632], [8.083, 4.402, 6.297], [8.107, 7.822, 2.92], [4.265, 0.355, 0.752], [2.942, 7.12, 8.167], [3.445, 0.719, 7.519], [11.184, 0.747, 0.958], [5.283, 7.724, 0.042], [1.026, 3.906, 6.481], [8.759, 9.688, 9.767], [8.206, 5.99, 10.664]], "O": [[3.194, 5.069, 6.777], [7.564, 7.881, 0.741], [5.199, 10.215, 7.865], [7.482, 7.189, 6.593], [6.233, 1.091, 4.388], [8.241, 2.033, 6.711], [10.989, 10.218, 2.632], [3.947, 3.911, 0.506], [8.199, 5.202, 1.783], [11.308, 1.554, 3.312], [6.802, 7.739, 9.288], [8.75, 1.736, 3.829], [7.753, 2.872, 9.105], [8.447, 9.48, 7.309], [9.614, 7.453, 9.39], [2.246, 2.617, 5.005], [8.229, 3.072, 0.723], [6.336, 1.64, 10.817], [3.757, 9.049, 1.075], [10.298, 7.677, 2.241], [6.015, 5.39, 11.165], [8.308, 0.33, 8.632], [1.385, 1.875, 7.709], [0.972, 7.27, 9.383], [10.261, 2.236, 8.469], [10.061, 3.776, 2.816], [10.924, 6.156, 7.339], [5.659, 1.485, 8.119], [2.075, 10.048, 7.755], [3.76, 5.881, 10.011], [2.131, 3.642, 2.53], [2.221, 1.93, 0.585], [5.847, 10.076, 10.6], [7.551, 5.429, 8.367], [7.891, 5.686, 4.248], [9.76, 7.76, 5.51], [2.327, 9.295, 3.52], [0.494, 0.617, 9.977], [5.803, 5.869, 2.699], [3.151, 6.371, 2.653], [4.601, 6.437, 4.995], [5.207, 6.491, 7.505], [10.612, 3.021, 0.336], [4.898, 10.777, 2.781], [4.145, 4.223, 3.938], [5.081, 3.553, 9.51], [6.825, 3.424, 3.324], [3.869, 8.661, 9.582], [10.339, 5.266, 0.636], [10.447, 3.263, 5.315], [0.894, 3.284, 9.745], [3.971, 0.134, 5.302], [8.812, 0.503, 0.108], [11.009, 9.675, 8.535], [6.932, 1.198, 1.885], [0.835, 8.233, 6.502], [3.886, 1.712, 3.16], [0.466, 6.076, 4.913], [1.407, 4.658, 0.39], [10.663, 9.57, 0.143], [10.702, 5.14, 9.623], [3.627, 11.196, 9.791], [0.094, 10.731, 6.04], [1.975, 10.772, 1.293], [5.851, 4.311, 6.178], [1.219, 8.294, 1.364], [7.685, 9.213, 4.836]], "Si": [[7.156, 4.965, 3.013], [9.471, 4.006, 1.316], [6.758, 6.788, 8.003], [0.559, 9.75, 7.204], [7.223, 1.859, 3.336], [3.091, 3.036, 3.719], [4.678, 4.703, 10.599], [10.197, 2.544, 3.902], [2.447, 9.314, 1.941], [2.441, 3.461, 0.897], [6.189, 2.387, 9.326], [10.906, 6.626, 8.969], [0.045, 4.241, 10.849], [8.371, 8.463, 6.088], [7.678, 1.559, 0.445], [0.427, 1.905, 9.027], [4.764, 10.034, 9.405], [4.721, 5.417, 6.296], [4.73, 0.478, 3.941], [8.714, 1.826, 8.245], [4.349, 5.794, 3.517], [11.164, 7.088, 5.971], [11.027, 8.979, 1.613]]}}, "structure_relaxed_by_dft": {"cubic_cell_side_angstrom": 11.346, "positions_angstrom": {"La": [[1.279, 11.167, 4.253], [1.465, 9.704, 10.154], [0.849, 6.046, 2.501], [6.997, 11.227, 6.625], [8.051, 4.383, 6.284], [8.106, 7.843, 2.919], [4.255, 0.393, 0.753], [2.956, 7.15, 8.157], [3.449, 0.706, 7.512], [11.185, 0.734, 0.96], [5.293, 7.729, 0.032], [1.006, 3.902, 6.504], [8.719, 9.674, 9.798], [8.213, 5.968, 10.654]], "O": [[3.16, 5.092, 6.78], [7.577, 7.89, 0.731], [5.224, 10.22, 7.854], [7.482, 7.171, 6.591], [6.226, 1.084, 4.384], [8.253, 2.023, 6.705], [10.973, 10.202, 2.643], [3.952, 3.921, 0.51], [8.197, 5.191, 1.775], [11.302, 1.555, 3.31], [6.802, 7.725, 9.287], [8.74, 1.745, 3.817], [7.758, 2.869, 9.1], [8.43, 9.468, 7.316], [9.608, 7.444, 9.39], [2.236, 2.644, 5.02], [8.22, 3.07, 0.713], [6.325, 1.64, 10.803], [3.751, 9.055, 1.047], [10.301, 7.656, 2.232], [6.022, 5.398, 11.172], [8.307, 0.325, 8.635], [1.405, 1.866, 7.718], [0.978, 7.265, 9.371], [10.27, 2.227, 8.474], [10.062, 3.784, 2.815], [10.92, 6.155, 7.328], [5.653, 1.498, 8.101], [2.094, 10.0, 7.788], [3.766, 5.905, 10.017], [2.127, 3.648, 2.529], [2.232, 1.935, 0.576], [5.903, 10.071, 10.576], [7.553, 5.409, 8.363], [7.886, 5.679, 4.247], [9.754, 7.766, 5.507], [2.344, 9.3, 3.525], [0.511, 0.604, 9.982], [5.799, 5.882, 2.697], [3.144, 6.388, 2.658], [4.596, 6.437, 5.003], [5.206, 6.474, 7.508], [10.608, 3.01, 0.339], [4.873, 10.781, 2.771], [4.15, 4.229, 3.928], [5.088, 3.574, 9.506], [6.805, 3.426, 3.316], [3.897, 8.668, 9.576], [10.332, 5.256, 0.618], [10.435, 3.27, 5.319], [0.9, 3.28, 9.745], [3.954, 0.133, 5.301], [8.806, 0.495, 0.116], [11.01, 9.66, 8.558], [6.915, 1.197, 1.878], [0.827, 8.238, 6.496], [3.88, 1.724, 3.169], [0.456, 6.078, 4.888], [1.406, 4.662, 0.383], [10.657, 9.565, 0.144], [10.703, 5.129, 9.607], [3.658, 11.203, 9.796], [0.122, 10.764, 6.085], [1.972, 10.782, 1.308], [5.813, 4.277, 6.183], [1.225, 8.304, 1.364], [7.672, 9.211, 4.838]], "Si": [[7.148, 4.968, 3.005], [9.463, 4.0, 1.314], [6.756, 6.769, 8.002], [0.564, 9.746, 7.229], [7.209, 1.862, 3.33], [3.084, 3.05, 3.726], [4.679, 4.717, 10.601], [10.193, 2.551, 3.9], [2.46, 9.319, 1.944], [2.444, 3.47, 0.896], [6.186, 2.398, 9.312], [10.904, 6.62, 8.962], [0.043, 4.237, 10.843], [8.36, 8.453, 6.09], [7.666, 1.556, 0.438], [0.44, 1.893, 9.032], [4.797, 10.042, 9.4], [4.7, 5.405, 6.298], [4.716, 0.48, 3.941], [8.724, 1.817, 8.245], [4.345, 5.806, 3.519], [11.161, 7.088, 5.959], [11.025, 8.967, 1.613]]}}, "run_times": ["melt and quench on the learned potential PET-MAD-S 1.6 (with VASP's single points, to correct its pressure), 6 runs (96 to 104 atoms): 4,577 to 7,259 s each on 4 vCPUs (AMD EPYC, Intel Xeon).", "r²SCAN+rVV10 relaxation in VASP, 6 runs (96 to 104 atoms): 460 to 3,489 s each on 16 vCPUs (AMD EPYC).", "r²SCAN response to a field in VASP, 4 runs (96 to 104 atoms): 1,430 to 2,830 s each on 16 vCPUs (AMD EPYC, Intel Xeon).", "r²SCAN+rVV10 force constants in VASP, 4 runs (96 to 104 atoms): 503 to 988 s each on 16 vCPUs (AMD EPYC, Intel Xeon).", "r²SCAN+rVV10 elastic constants in VASP, 6 runs (96 to 104 atoms): 940 to 1,733 s each on 16 vCPUs (AMD EPYC, Intel Xeon).", "HSE06 levels in VASP, 4 runs (96 to 104 atoms): 226 to 469 s each on 16 vCPUs (AMD EPYC).", "r²SCAN optical spectrum in VASP, 4 runs (96 to 104 atoms): 594 to 1,146 s each on 16 vCPUs (AMD EPYC, Intel Xeon).", "r²SCAN response to a field in VASP (again, by damped steps, as the Born charges had missed their sum rule) (96 atoms): 2,952 s on 16 vCPUs (AMD EPYC)."]}